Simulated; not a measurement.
{"formula": "LaCu2ScO2Se2", "space_group": "P4mm", "property": "Bader charges", "method": {"name": "r²SCAN, with Bader's analysis of the density", "program": "our DFT code", "known_error": "In our tests on over 100 crystals, our DFT code's and VASP's mean charges of an element differed by 0.01 e in the median, and by about 0.3 e at most, in perchlorates, where our DFT code's match a calculation with all the electrons."}, "notes": ["Sites are numbered by element in the order of the structure's list, and are given only where an element's atoms differ by 0.05 e or more.", "A Bader charge is not an oxidation state: in a salt it's usually smaller, and in an alloy it also counts how the atoms share the space.", "Our own script averages the atoms' charges, and gives any maximum of the density on a bond between two like atoms of a non-metal or metalloid to those atoms.", "The remaining notes are on the crystal's structure and ground state.", "r²SCAN binds monovalent Cu in oxides too weakly against divalent Cu and the metal, by about 0.1 eV for each Cu atom in our test against measurement. So it makes Cu₂O unstable against CuO and Cu, though the real one is stable.", "r²SCAN puts Cu's and Ag's filled d levels too high, so such a compound's gap is typically 0.6 to 1.1 eV too narrow, and can close."], "structure": {"cell": {"a": 3.876, "c": 8.786}, "sites": [["La", "1a", 0, 0, 0], ["Cu", "2c", 0.5, 0, 0.3699], ["Sc", "1b", 0.5, 0.5, 0.7463], ["O", "2c", 0.5, 0, 0.8433], ["Se", "1a", 0, 0, 0.5428], ["Se", "1b", 0.5, 0.5, 0.1851]], "relaxed_in": "r²SCAN", "starting_structure": "a calculated one from the Open Quantum Materials Database"}, "values": {"mean_charges_e": {"La": 1.99, "Cu": 0.35, "Sc": 2.05, "O": -1.35, "Se": -1.03}, "charges_of_unlike_sites_e": {"Se1": -0.97, "Se2": -1.08}, "mean_basin_volumes_Å3": {"La": 18.5, "Cu": 13.2, "Sc": 10.3, "O": 12.6, "Se": 25.9}}, "ground_state": {"method": "r²SCAN", "program": "our DFT code", "energy_above_hull_meV_per_atom": 101, "magnetic_order": "none"}, "run_times": {"this_property": ["Our DFT code, r²SCAN single point with Bader charges (8 atoms, 294 k-points): 17 s on 4 vCPUs (AMD EPYC)."]}}